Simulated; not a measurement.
{"formula": "Na3PuBr6", "space_group": "R3", "property": "magnetic ordering temperature, exchange couplings and magnons", "method": {"name": "r²SCAN+U (U = 1 eV on Pu) fit to collinear orders' energies, with a classical Monte Carlo", "program": "The DFT code and UppASD 6.0.2", "known_error": "Our tests had too few crystals with such spins to give its error."}, "notes": ["These values belong to the calculated collinear order, which may well not be the real one, and another order would have others.", "The couplings are from the energies of collinear orders, with the relaxed crystal held. 10 runs were made, in cells of up to 40 atoms. The k-meshes have 12 to 25 points. The order's distortion, which is averaged out of the structure, is left out of these runs too. It lowers the calculated order, so the model can understate that order's stability and its ordering temperature.", "The remaining notes are on the crystal's structure and ground state.", "With spin–orbit coupling a gap in r²SCAN+U is usually too narrow, so it needn't be nearer the real one than the gap without.", "r²SCAN+U can choose the wrong magnetic order, or give one to a crystal that really has none."], "caution": "Some of these results are doubtful; see the notes after them.", "structure": {"cell": {"a": 7.392, "c": 20.145}, "sites": [["Na", "3a", 0, 0, 0], ["Na", "3a", 0, 0, 0.1951], ["Na", "3a", 0, 0, 0.4942], ["Pu", "3a", 0, 0, 0.6883], ["Br", "9b", 0.0287, 0.3458, 0.7633], ["Br", "9b", 0.0284, 0.6656, 0.2641]], "relaxed_in": "r²SCAN+U (U = 1 eV on Pu)", "starting_structure": "a calculated one from the Alexandria database"}, "values": {"curie_temperature_K": null}, "ground_state": {"method": "r²SCAN+U", "program": "dft", "energy_above_hull_meV_per_atom": 6, "magnetic_order": "ferromagnetic", "kind_of_order_is_decided_in_this_method": false}, "notes_on_the_results": {"notes": ["The fit is too poor for any of the figures below to be given as a value. Such a misfit comes from couplings of more than two spins, from orbitals that are filled differently in different orders, or from longer couplings than could be fitted.", "They are fitted to E = −Σ J e·e over pairs of unit vectors, so a positive J favours parallel spins. There are 2 couplings, out to 8.0 Å, which take in those of longer bonds. The fit misses the energies by 0.01 meV per spin, where those energies span 0.04 meV per spin. The spins are Pu 5.0 μB, by the orders' net moments. Spin–orbit coupling is left out, and the functional describes the f moments of Pu badly, so what follows may be far from the truth.", "No coupling reaches 0.01 meV, so its spins are as good as free, and there are no values.", "The remaining notes are on the crystal's structure and ground state.", "The ground state's moments on plutonium are the spins alone, without the orbital moments that spin–orbit coupling brings. The real moments on plutonium, and their order, may be quite different, or they may vanish.", "The magnetic order is undecided, since the lowest states are too close to rank with confidence. The spins lie 7.4 Å or more apart and hardly couple, so they would be paramagnetic at all but the lowest temperatures.", "An order of the f orbitals shifts atoms by up to 0.02 Å, which is averaged out in the structure that is given."]}, "run_times": {"this_property": ["r²SCAN+U single point, 8 runs (spin-polarised): from 30 s (20 atoms, 18 k-points) to 4.4 min (40 atoms, 12 k-points) on 16 vCPUs (Intel Xeon), summing to 16 min.", "r²SCAN+U single point, 2 runs (20 atoms, 25 k-points, spin-polarised): 2.3 to 4.4 min each on 4 vCPUs (Intel Xeon).", "Together these used 4.8 vCPU-hours."]}}